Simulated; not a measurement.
{"material": "MoNi₄ on AlN(10-10)", "family": "contacts to nitride semiconductors", "design": {"semiconductor": "AlN", "face": "(10-10)", "contact": "MoNi4"}, "name": "MoNi₄ on AlN(10-10)", "semiconductor": "AlN", "semiconductor_face": "(10-10)", "contact": "MoNi4", "contact_structure": "relaxed from COD 1523776", "contact_space_group": "I4/m", "spin": "none, so any magnetic order is left out", "terminating_element": null, "segregated_element": null, "method": "Periodic cells of alternating semiconductor and contact, each with two interfaces and its own orientation of the contact, which takes the strain. The learned potential PET-MAD chose each cell's endings and arrangement. Our DFT code then relaxed all but the semiconductor's middle in r²SCAN (PAW, 480 eV). A barrier joins r²SCAN's Fermi level to the bulk's HSE06 band edges through the electrostatic potential in that middle, with spin–orbit coupling in the valence edge. It and the interface energy are means of the cell's two interfaces. The interface energy is against the bulk semiconductor and the strained contact, whose strain energy is the learned potential's, at the chemical potentials given, which are in the middle of any range that is left free, and against the pure element for any added atoms. That with no reservoir has each cell at the potentials that favour it least, of those that the two crystals allow. A relaxation has settled once its forces are under 0.12 eV/Å and the next step promises under 0.03 eV, or once they are under 0.35 eV/Å and two steps have gained under 0.03 eV.", "check_against_measurements": {"summary": "This method failed its comparison with measurements on such contacts. Against published electron barriers of 13 contacts on GaN and AlN, it was 1.16 eV off (root mean square), though studies of n-type and p-type layers differ by more than that among themselves. Within one study, the difference between two contacts was 1.00 eV off, which is worse than the 0.42 eV of predicting none. AlGaN₂, BN, most compounds and interface energies are unchecked. That comparison came before the search was made to favour stoichiometric faces, and a rerun of most of its cases was still worse than predicting none. The calculated gaps of GaN and AlN are 3.15 and 5.61 eV, against a measured 3.43 (Liu et al., MRS Proceedings) and 6.02 (Physical Review B 82, 075208, 2010). So these values are this method's, and aren't known to be a real contact's.", "properties": {}}, "notes": ["with one cell, the barrier is that of the arrangement found, and another search could give a different one", "every interface is clean and at 0 K; the search lets the outer 3 to 4 Å of each crystal mix, which for a reactive metal can take up most or all of the contact, as that may be only 11 Å thick", "the search is short and can miss the lowest arrangement, and the barriers have no image lowering or band bending", "the k-mesh is shifted to leave out the zone's centre, so states at a band's very edge aren't sampled; a negative barrier means that the Fermi level lies in the band, and its size is rough", "VASP supplied the band edges' small steps from the k-mesh to the true extrema, and the spin–orbit shift", "in choosing the cells, any more or less N than a stoichiometric face has was priced at whichever end of the semiconductor's range of chemical potentials favours it least"], "electron_barrier_eV": 3.06, "hole_barrier_eV": 2.55, "hse06_band_gap_eV": 5.61, "interface_energy_J_per_m2": 2.91, "interface_energy_with_no_reservoir_J_per_m2": 2.92, "values_are": "means over the cells", "cells_without_a_result": 0, "barrier_standard_error_eV": 0.27, "barrier_standard_error_is": "from the 0.27 eV by which such a contact's cells usually scatter", "chemical_potentials_against_the_elements_eV": {"Al": -1.63, "N": -1.63, "Mo": -0.09, "Ni": -0.02}, "cells": [{"contact_face": "(100)", "contact_strains_percent": [5.5, -2.2], "area_angstrom2": 61.8, "formula": "Al72Mo12N72Ni49", "electron_barrier_eV": 3.06, "hole_barrier_eV": 2.55, "interface_energy_J_per_m2": 2.91, "rough_electron_barriers_at_the_semiconductors_upper_and_lower_faces_from_the_field_in_its_middle_eV": [3.22, 2.89], "k_mesh": [4, 4, 1], "largest_force_eV_per_angstrom": 0.089, "relaxation_settled": true, "thickest_mixed_layer_angstrom": 0.0, "contact_atoms": 61, "contact_atoms_over_3.6_angstrom_from_the_semiconductors": 40, "structure_from_the_learned_potential": {"lattice_angstrom": [[3.106, 4.974, 0.0], [-9.318, 4.974, 0.0], [-3.076, 4.302, 36.159]], "species": ["Ni", "Ni", "Ni", "Ni", "Ni", "Ni", "Ni", "Ni", "Ni", "Mo", "Mo", "Mo", "Ni", "Ni", "Ni", "Ni", "Ni", "N", "N", "Al", "Al", "N", "Al", "Al", "N", "Al", "Al", "N", "Al", "N", "N", "N", "Al", "N", "N", "Al", "N", "Al", "Al", "Al", "N", "N", "Al", "N", "Al", "N", "N", "Al", "Al", "Al", "N", "Al", "N", "Al", "N", "Al", "N", "Al", "N", "Al", "N", "Al", "N", "Al", "N", "Al", "N", "Al", "N", "Al", "N", "Al", "N", "Al", "N", "Al", "N", "Al", "N", "Al", "N", "Al", "N", "Al", "N", "Al", "N", "Al", "N", "Al", "N", "Al", "N", "Al", "N", "Al", "N", "Al", "N", "Al", "N", "Al", "N", "Al", "N", "Al", "N", "Al", "N", "Al", "N", "Al", "N", "Al", "N", "Al", "N", "Al", "N", "Al", "N", "Al", "N", "Al", "N", "Al", "N", "Al", "N", "Al", "Al", "N", "Al", "Al", "N", "N", "N", "Al", "N", "Al", "N", "N", "Al", "Al", "N", "N", "Al", "N", "Al", "N", "Al", "N", "Al", "N", "Al", "Al", "Al", "N", "N", "N", "Al", "Ni", "Ni", "Ni", "Ni", "Ni", "Ni", "Ni", "Ni", "Mo", "Mo", "Mo", "Ni", "Ni", "Ni", "Ni", "Ni", "Ni", "Ni", "Ni", "Ni", "Ni", "Ni", "Ni", "Mo", "Mo", "Mo", "Ni", "Ni", "Ni", "Ni", "Ni", "Ni", "Ni", "Ni", "Ni", "Ni", "Ni", "Ni", "Mo", "Mo", "Mo", "Ni", "Ni", "Ni"], "cartesian_positions_angstrom": [[-0.711, 4.863, -15.396], [-6.996, 8.151, -15.268], [-3.926, 6.563, -15.202], [1.78, 5.53, -14.815], [-1.433, 7.262, -14.795], [-4.522, 8.836, -14.665], [-1.933, 2.935, -14.348], [-8.107, 6.177, -14.039], [-5.208, 4.634, -13.991], [-2.508, 5.255, -13.768], [0.432, 3.588, -13.561], [-5.739, 6.952, -13.472], [-0.036, 5.986, -13.365], [-6.482, 9.211, -13.174], [-3.178, 7.488, -12.995], [-3.636, 3.281, -12.788], [-0.782, 1.652, -12.708], [-6.185, 8.065, -11.404], [0.0, 3.091, -11.377], [-6.174, 4.943, -11.317], [-0.031, 5.041, -11.2], [-3.103, 8.05, -11.176], [-6.187, 9.972, -11.068], [-3.127, 5.019, -11.065], [-3.126, 3.162, -10.99], [-7.741, 7.466, -10.452], [-4.671, 7.476, -10.367], [-7.706, 5.578, -10.347], [-1.548, 2.518, -10.32], [-4.714, 5.602, -10.296], [1.543, 5.578, -10.271], [-1.548, 5.59, -10.252], [-1.576, 7.473, -10.256], [1.556, 3.076, -8.616], [-4.674, 8.072, -8.566], [-7.739, 4.992, -8.517], [-1.53, 3.084, -8.523], [-4.681, 4.985, -8.492], [1.548, 4.972, -8.48], [-1.55, 4.975, -8.466], [-4.678, 3.092, -8.479], [0.013, 0.592, -7.637], [-6.218, 7.481, -7.647], [-3.119, 5.574, -7.62], [0.018, 2.49, -7.639], [-6.218, 5.586, -7.612], [0.005, 5.575, -7.606], [-3.102, 2.504, -7.613], [-3.128, 7.474, -7.614], [-3.109, 4.987, -5.818], [-3.102, 3.091, -5.828], [0.002, 4.983, -5.813], [0.007, 3.083, -5.846], [-6.214, 4.99, -5.818], [-3.114, 8.064, -5.83], [0.004, 0.013, -5.825], [-6.216, 8.062, -5.851], [-4.659, 2.501, -4.931], [-1.553, 5.576, -4.931], [-1.553, 2.501, -4.931], [1.553, 5.576, -4.931], [-4.659, 7.475, -4.931], [-4.659, 5.576, -4.931], [1.553, 2.501, -4.931], [-7.765, 5.576, -4.931], [-1.553, 4.988, -3.138], [-1.553, 3.089, -3.138], [1.553, 4.988, -3.138], [1.553, 3.089, -3.138], [-4.659, 4.988, -3.138], [-4.659, 3.089, -3.138], [-7.765, 4.988, -3.138], [-4.659, 8.062, -3.138], [-3.106, 2.501, -2.242], [0.0, 5.576, -2.242], [0.0, 2.501, -2.242], [0.0, 0.602, -2.242], [-3.106, 7.475, -2.242], [-3.106, 5.576, -2.242], [-6.212, 7.475, -2.242], [-6.212, 5.576, -2.242], [0.0, 4.988, -0.448], [0.0, 3.089, -0.448], [0.0, 0.014, -0.448], [-6.212, 8.062, -0.448], [-3.106, 4.988, -0.448], [-3.106, 3.089, -0.448], [-6.212, 4.988, -0.448], [-3.106, 8.062, -0.448], [-1.553, 2.501, 0.448], [1.553, 5.576, 0.448], [1.553, 2.501, 0.448], [-7.765, 5.576, 0.448], [-4.659, 2.501, 0.448], [-1.553, 5.576, 0.448], [-4.659, 7.475, 0.448], [-4.659, 5.576, 0.448], [1.553, 4.988, 2.242], [1.553, 3.089, 2.242], [-7.765, 4.988, 2.242], [-4.659, 8.062, 2.242], [-1.553, 4.988, 2.242], [-1.553, 3.089, 2.242], [-4.659, 4.988, 2.242], [-4.659, 3.089, 2.242], [0.0, 2.501, 3.138], [0.0, 0.602, 3.138], [-6.212, 7.475, 3.138], [-6.212, 5.576, 3.138], [-3.106, 2.501, 3.138], [0.0, 5.576, 3.138], [-3.106, 7.475, 3.138], [-3.106, 5.576, 3.138], [0.0, 0.014, 4.931], [-6.212, 8.062, 4.931], [-6.212, 4.988, 4.931], [-3.106, 8.062, 4.931], [0.0, 4.988, 4.931], [0.0, 3.089, 4.931], [-3.106, 4.988, 4.931], [-3.106, 3.089, 4.931], [1.551, 2.501, 5.827], [-7.768, 5.575, 5.837], [-4.662, 7.473, 5.823], [-4.66, 5.577, 5.836], [-1.55, 2.496, 5.822], [1.554, 5.572, 5.841], [-4.657, 2.504, 5.818], [-1.55, 5.577, 5.825], [-1.541, 4.981, 7.604], [-7.77, 4.987, 7.627], [-4.652, 3.1, 7.611], [1.56, 4.988, 7.634], [-4.66, 5.001, 7.632], [-1.545, 3.082, 7.622], [-4.669, 8.058, 7.625], [1.542, 3.091, 7.63], [-3.097, 7.478, 8.477], [-3.075, 5.582, 8.506], [-3.105, 2.498, 8.489], [-0.002, 5.574, 8.528], [-6.23, 5.583, 8.532], [-6.23, 7.472, 8.511], [-0.002, 2.488, 8.521], [0.006, 0.595, 8.558], [-3.105, 8.107, 10.267], [-3.044, 4.986, 10.294], [-3.093, 3.1, 10.286], [0.011, 4.988, 10.315], [-6.239, 8.067, 10.332], [-6.247, 5.014, 10.347], [-0.024, 3.085, 10.349], [-6.193, 9.955, 10.376], [-4.63, 5.585, 11.021], [-4.652, 7.457, 11.07], [-4.666, 2.607, 11.162], [-1.598, 2.401, 11.188], [1.55, 5.519, 11.199], [-1.518, 5.639, 11.26], [-7.772, 5.618, 11.283], [1.538, 2.53, 11.281], [-0.907, 4.142, 12.607], [-4.049, 5.748, 12.776], [1.615, 4.778, 12.986], [-1.485, 6.391, 13.165], [-8.053, 5.548, 13.231], [-4.556, 8.099, 13.346], [-2.075, 2.127, 13.641], [-5.19, 3.708, 13.665], [0.438, 2.808, 14.124], [-5.85, 6.145, 14.18], [-2.686, 4.394, 14.249], [-6.472, 8.492, 14.678], [-0.112, 5.146, 14.745], [-3.265, 6.799, 14.813], [-0.725, 0.83, 15.214], [-3.915, 2.47, 15.285], [-7.019, 4.208, 15.331], [-4.582, 4.821, 15.862], [-7.677, 6.463, 15.843], [-1.347, 3.135, 15.866], [-5.192, 7.142, 16.381], [1.082, 3.812, 16.382], [-2.002, 5.459, 16.398], [-5.783, 9.465, 16.98], [0.495, 6.152, 16.949], [-2.645, 7.812, 16.993], [-6.404, 5.168, 17.548], [-0.173, 1.846, 17.546], [-3.233, 3.514, 17.496], [-7.032, 7.496, 18.071], [-0.747, 4.183, 18.062], [-3.857, 5.837, 18.05], [-4.508, 8.147, 18.648], [1.684, 4.853, 18.67], [-1.339, 6.487, 18.642], [-8.265, 5.506, 19.209], [-2.013, 2.19, 19.211], [-5.041, 3.84, 19.168], [0.439, 2.894, 19.772], [-2.566, 4.518, 19.756], [-5.721, 6.184, 19.696], [-6.413, 8.543, 20.316], [-0.124, 5.202, 20.399], [-3.147, 6.843, 20.312]]}, "structure_relaxed_in_r2scan": {"lattice_angstrom": [[3.106, 4.974, 0.0], [-9.318, 4.974, 0.0], [-3.118, 4.332, 36.178]], "species": ["Ni", "Ni", "Ni", "Ni", "Ni", "Ni", "Ni", "Ni", "Ni", "Mo", "Mo", "Mo", "Ni", "Ni", "Ni", "Ni", "Ni", "N", "N", "Al", "Al", "N", "Al", "Al", "N", "Al", "Al", "N", "Al", "N", "N", "N", "Al", "N", "N", "Al", "N", "Al", "Al", "Al", "N", "N", "Al", "N", "Al", "N", "N", "Al", "Al", "Al", "N", "Al", "N", "Al", "N", "Al", "N", "Al", "N", "Al", "N", "Al", "N", "Al", "N", "Al", "N", "Al", "N", "Al", "N", "Al", "N", "Al", "N", "Al", "N", "Al", "N", "Al", "N", "Al", "N", "Al", "N", "Al", "N", "Al", "N", "Al", "N", "Al", "N", "Al", "N", "Al", "N", "Al", "N", "Al", "N", "Al", "N", "Al", "N", "Al", "N", "Al", "N", "Al", "N", "Al", "N", "Al", "N", "Al", "N", "Al", "N", "Al", "N", "Al", "N", "Al", "N", "Al", "N", "Al", "N", "Al", "Al", "N", "Al", "Al", "N", "N", "N", "Al", "N", "Al", "N", "N", "Al", "Al", "N", "N", "Al", "N", "Al", "N", "Al", "N", "Al", "N", "Al", "Al", "Al", "N", "N", "N", "Al", "Ni", "Ni", "Ni", "Ni", "Ni", "Ni", "Ni", "Ni", "Mo", "Mo", "Mo", "Ni", "Ni", "Ni", "Ni", "Ni", "Ni", "Ni", "Ni", "Ni", "Ni", "Ni", "Ni", "Mo", "Mo", "Mo", "Ni", "Ni", "Ni", "Ni", "Ni", "Ni", "Ni", "Ni", "Ni", "Ni", "Ni", "Ni", "Mo", "Mo", "Mo", "Ni", "Ni", "Ni"], "cartesian_positions_angstrom": [[-0.646, 4.838, -15.421], [-6.954, 8.127, -15.258], [-3.912, 6.532, -15.165], [1.881, 5.537, -14.813], [-1.424, 7.252, -14.745], [-4.502, 8.816, -14.673], [-1.91, 2.908, -14.403], [-8.121, 6.151, -14.092], [-5.141, 4.594, -13.956], [-2.468, 5.202, -13.799], [0.478, 3.564, -13.6], [-5.73, 6.92, -13.478], [-0.003, 5.938, -13.398], [-6.481, 9.179, -13.143], [-3.184, 7.478, -12.982], [-3.507, 3.216, -12.756], [-0.746, 1.687, -12.738], [-6.197, 8.074, -11.412], [-0.008, 3.088, -11.348], [-6.161, 4.944, -11.332], [-0.032, 5.04, -11.224], [-3.108, 8.052, -11.166], [-6.197, 10.006, -11.077], [-3.132, 5.07, -11.113], [-3.134, 3.208, -10.952], [-7.75, 7.472, -10.46], [-4.683, 7.489, -10.38], [-7.704, 5.582, -10.343], [-1.549, 2.536, -10.316], [-4.714, 5.617, -10.29], [1.534, 5.593, -10.256], [-1.545, 5.6, -10.252], [-1.582, 7.478, -10.26], [1.555, 3.078, -8.601], [-4.678, 8.075, -8.557], [-7.74, 4.996, -8.53], [-1.533, 3.092, -8.504], [-4.678, 4.991, -8.51], [1.542, 4.978, -8.49], [-1.553, 4.984, -8.484], [-4.68, 3.097, -8.471], [0.011, 0.595, -7.632], [-6.22, 7.482, -7.651], [-3.12, 5.577, -7.616], [0.017, 2.494, -7.641], [-6.218, 5.586, -7.611], [0.001, 5.578, -7.599], [-3.105, 2.506, -7.618], [-3.132, 7.476, -7.622], [-3.109, 4.988, -5.825], [-3.103, 3.092, -5.821], [0.0, 4.984, -5.818], [0.007, 3.084, -5.837], [-6.213, 4.99, -5.826], [-3.114, 8.064, -5.825], [0.004, 0.015, -5.832], [-6.216, 8.063, -5.843], [-4.659, 2.501, -4.931], [-1.553, 5.576, -4.931], [-1.553, 2.501, -4.931], [1.553, 5.576, -4.931], [-4.659, 7.475, -4.931], [-4.659, 5.576, -4.931], [1.553, 2.501, -4.931], [-7.765, 5.576, -4.931], [-1.553, 4.988, -3.138], [-1.553, 3.089, -3.138], [1.553, 4.988, -3.138], [1.553, 3.089, -3.138], [-4.659, 4.988, -3.138], [-4.659, 3.089, -3.138], [-7.765, 4.988, -3.138], [-4.659, 8.062, -3.138], [-3.106, 2.501, -2.242], [0.0, 5.576, -2.242], [0.0, 2.501, -2.242], [0.0, 0.602, -2.242], [-3.106, 7.475, -2.242], [-3.106, 5.576, -2.242], [-6.212, 7.475, -2.242], [-6.212, 5.576, -2.242], [0.0, 4.988, -0.448], [0.0, 3.089, -0.448], [0.0, 0.014, -0.448], [-6.212, 8.062, -0.448], [-3.106, 4.988, -0.448], [-3.106, 3.089, -0.448], [-6.212, 4.988, -0.448], [-3.106, 8.062, -0.448], [-1.553, 2.501, 0.448], [1.553, 5.576, 0.448], [1.553, 2.501, 0.448], [-7.765, 5.576, 0.448], [-4.659, 2.501, 0.448], [-1.553, 5.576, 0.448], [-4.659, 7.475, 0.448], [-4.659, 5.576, 0.448], [1.553, 4.988, 2.242], [1.553, 3.089, 2.242], [-7.765, 4.988, 2.242], [-4.659, 8.062, 2.242], [-1.553, 4.988, 2.242], [-1.553, 3.089, 2.242], [-4.659, 4.988, 2.242], [-4.659, 3.089, 2.242], [0.0, 2.501, 3.138], [0.0, 0.602, 3.138], [-6.212, 7.475, 3.138], [-6.212, 5.576, 3.138], [-3.106, 2.501, 3.138], [0.0, 5.576, 3.138], [-3.106, 7.475, 3.138], [-3.106, 5.576, 3.138], [0.0, 0.014, 4.931], [-6.212, 8.062, 4.931], [-6.212, 4.988, 4.931], [-3.106, 8.062, 4.931], [0.0, 4.988, 4.931], [0.0, 3.089, 4.931], [-3.106, 4.988, 4.931], [-3.106, 3.089, 4.931], [1.552, 2.5, 5.83], [-7.766, 5.574, 5.828], [-4.661, 7.473, 5.83], [-4.659, 5.576, 5.831], [-1.552, 2.496, 5.826], [1.554, 5.572, 5.832], [-4.657, 2.504, 5.826], [-1.55, 5.578, 5.818], [-1.541, 4.981, 7.608], [-7.766, 4.986, 7.63], [-4.65, 3.101, 7.611], [1.56, 4.986, 7.636], [-4.658, 5.001, 7.641], [-1.546, 3.081, 7.614], [-4.665, 8.058, 7.623], [1.547, 3.09, 7.619], [-3.095, 7.482, 8.495], [-3.074, 5.583, 8.501], [-3.103, 2.498, 8.505], [-0.002, 5.574, 8.518], [-6.228, 5.586, 8.526], [-6.228, 7.476, 8.522], [0.002, 2.485, 8.519], [0.008, 0.592, 8.542], [-3.099, 8.116, 10.268], [-3.04, 4.986, 10.302], [-3.09, 3.099, 10.29], [0.006, 4.98, 10.32], [-6.236, 8.077, 10.319], [-6.236, 5.026, 10.357], [-0.018, 3.077, 10.306], [-6.193, 9.964, 10.372], [-4.621, 5.62, 11.006], [-4.652, 7.487, 11.102], [-4.662, 2.602, 11.178], [-1.576, 2.418, 11.21], [1.547, 5.527, 11.175], [-1.517, 5.633, 11.255], [-7.772, 5.638, 11.278], [1.533, 2.558, 11.287], [-1.0, 4.183, 12.686], [-4.083, 5.731, 12.783], [1.594, 4.786, 12.958], [-1.558, 6.405, 13.198], [-8.036, 5.528, 13.21], [-4.544, 8.096, 13.369], [-2.093, 2.164, 13.663], [-5.208, 3.711, 13.679], [0.425, 2.839, 14.118], [-5.836, 6.181, 14.216], [-2.732, 4.4, 14.324], [-6.491, 8.498, 14.646], [-0.115, 5.174, 14.756], [-3.297, 6.777, 14.866], [-0.715, 0.842, 15.192], [-3.968, 2.463, 15.304], [-7.047, 4.2, 15.342], [-4.639, 4.815, 15.875], [-7.694, 6.46, 15.816], [-1.33, 3.148, 15.875], [-5.22, 7.161, 16.414], [1.104, 3.827, 16.379], [-2.002, 5.474, 16.445], [-5.801, 9.481, 16.986], [0.496, 6.16, 16.957], [-2.671, 7.803, 17.048], [-6.446, 5.149, 17.564], [-0.181, 1.848, 17.543], [-3.24, 3.51, 17.486], [-7.068, 7.488, 18.086], [-0.738, 4.174, 18.077], [-3.882, 5.837, 18.062], [-4.561, 8.158, 18.666], [1.66, 4.853, 18.669], [-1.315, 6.495, 18.66], [-8.285, 5.519, 19.247], [-1.997, 2.204, 19.222], [-5.015, 3.867, 19.186], [0.422, 2.89, 19.791], [-2.569, 4.53, 19.729], [-5.753, 6.186, 19.694], [-6.478, 8.536, 20.322], [-0.128, 5.19, 20.434], [-3.148, 6.858, 20.29]]}}], "run_times": ["structure search with the learned potential PET-MAD (205 atoms): 843 s on 16 vCPUs (Intel Xeon).", "r²SCAN relaxation in our DFT code (205 atoms): 400 s on 16 vCPUs (AMD EPYC).", "r²SCAN single point in our DFT code (205 atoms): 1,852 s on 16 vCPUs (AMD EPYC)."]}